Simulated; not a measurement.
{"formula": "Y6IrSb2", "space_group": "P-62m", "property": "magnetic moments under pressure", "method": {"name": "r²SCAN+rVV10, from cells of slightly less and more volume with the shape and atoms relaxed, at 0 K", "program": "dft", "known_error": "In our tests of r²SCAN on three strongly magnetic metals, the net moment's fall with pressure was within 12% of the measured one in two of them, but three times too small in YFe₂, and in 29 crystals whose d ln m/d ln V was 1 or more, another meta-GGA found no magnetic order in half, and typically differed by a factor of two in the rest."}, "notes": ["The values leave out spin–orbit coupling.", "The remaining notes are on the crystal's structure and ground state.", "r²SCAN+rVV10 can give a metal moments that are too large, or that the real one lacks, and can choose the wrong order."], "structure": {"cell": {"a": 8.234, "c": 4.145}, "sites": [["Y", "3f", 0.3994, 0, 0], ["Y", "3g", 0.7591, 0, 0.5], ["Ir", "1a", 0, 0, 0], ["Sb", "2d", "1/3", "2/3", 0.5]], "relaxed_in": "r²SCAN+rVV10", "starting_structure": "a calculated one from the Open Quantum Materials Database"}, "values": {"log_moment_slope_with_log_volume": 0.23, "hydrostatic_bulk_modulus_GPa": 71.5}, "ground_state": {"method": "r²SCAN+rVV10", "program": "dft", "energy_above_hull_meV_per_atom": 19, "magnetic_order": "ferromagnetic"}, "notes_on_the_results": {"notes": ["With 2% less and more volume (steps of 0.02 in ln V), and the shape and atoms relaxed, in the same magnetic order, the pressure changes by +1.49 and −1.37 GPa, which is a bulk modulus of 71.5 GPa. Each 1% of volume changes a by 0.32% and c by 0.37%.", "The integral of the spin density's size, which is 0.45 μB per atom, changes by −0.53% when squeezed and by +0.40% when stretched, so d ln m/d ln V is 0.23. The net moment changes by −0.014 and +0.012 μB per formula unit."]}, "run_times": {"this_property": ["r²SCAN+rVV10 relaxation in a fixed cell, 5 runs (9 atoms, 432 k-points, spin-polarised): from 27 s (2 steps) to 44 s (3 steps) on 16 vCPUs (AMD EPYC), summing to 2.7 min."]}}